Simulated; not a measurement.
{"formula": "KTaO3", "space_group": "Pm-3m", "property": "an insulator's quasiparticle gap, as photoemission measures it", "method": {"name": "G₀W₀, starting from the crystal as relaxed in r²SCAN", "program": "dft", "settings": {"start": "PBE"}, "as_run": ["G₀W₀ from PBE, by the DFT code, on the structure that r²SCAN relaxed in the DFT code, with the screening's full dependence on frequency and without spin–orbit coupling or phonons."], "by_quantity": ["band gap, least direct gap: G₀W₀ from PBE"], "in_general": "One step of many-body perturbation theory corrects a starting functional's band edges for screened exchange and correlation. Excitons, phonons and spin–orbit coupling, which usually lower absorption edges, are left out. Started from r²SCAN it averaged 0.1 eV above 24 simple solids' measured gaps, and started from HSE06 0.3, scattering by 0.2. From r²SCAN, shallow filled d levels left gaps too narrow, by 1.4 eV in CuCl and 0.5 in ZnO, probably partly because our basis is incomplete. The DFT code calculates the quasiparticle levels. Our own scripts extrapolate them in plane waves and k-points, interpolate the corrections onto the crystal's denser bands, and for heavy atoms may estimate spin–orbit coupling from its effect in r²SCAN.", "caveats": ["One step of GW depends on its start. From PBE it usually leaves gaps too narrow, most with shallow filled d levels, or where it more than doubles PBE's gap."]}, "notes": ["G₀W₀ from PBE, by the DFT code, on the structure that r²SCAN relaxed in the DFT code, with the screening's full dependence on frequency and without spin–orbit coupling or phonons."], "values": {"band_gap_by_G₀W₀_from_PBE_in_eV": 3.7, "least_direct_gap_by_G₀W₀_from_PBE_in_eV": 4.4, "excess_of_the_least_direct_gap_over_the_band_gap_by_G₀W₀_from_PBE_in_eV": 0.7}, "structure": {"cell": {"a": 3.99}, "sites": [["K", "1a", 0, 0, 0], ["Ta", "1b", 0.5, 0.5, 0.5], ["O", "3c", 0, 0.5, 0.5]], "relaxed_in": "r²SCAN", "starting_structure": "a measured one from the Crystallography Open Database"}, "notes_on_the_results": {"notes": ["Band gap by G₀W₀: 3.70 eV, indirect, from R to Γ. The least direct gap is 4.40 eV, at Γ.", "In PBE, G₀W₀'s two edge states lie 2.22 eV apart. With bare exact exchange in place of PBE's exchange and correlation they would lie 12.5 eV apart, so screening takes back 8.8 eV. The quasiparticles' weights Z are 0.73 at the top and 0.80 at the bottom.", "Convergence: 128 k-points, with the screening and the empty bands cut off at 100 eV, give an unconverged 3.28 eV. Extrapolating the mesh, from 32 and 128 points, changes that by +0.03 eV. Extrapolating the basis, by runs with harder PAW files and cutoffs of up to 400 eV on a coarser mesh, and by a remainder that is fitted to higher cutoffs in small cells, changes it by +0.39 eV. The numerical error is about ±0.07 eV, mostly from the basis.", "Spin–orbit coupling narrows r²SCAN's gap by 0.15 eV."], "on_the_method": {"caveats": ["The numerical error is about ±0.07 eV, mostly from the basis."], "uncertainty_of_the_calculation": {"band gap": "0.07 eV"}}}, "run_times": {"this_calculation": ["G₀W₀@PBE quasiparticle energies with their ground state, 6 runs (5 atoms): from 4 s (2×2×2 k-mesh, 164 bands, 100 eV screening cutoff) to 4.2 min (2×2×2 k-mesh, 1,181 bands, 400 eV screening cutoff) on 4 vCPUs (AMD EPYC), summing to 6.6 min.", "r²SCAN single point with band energies (5 atoms, 128 k-points, bands at 8 k-points): 1 s on 4 vCPUs (AMD EPYC).", "r²SCAN+SOC single point with band energies (5 atoms, 128 k-points, with a search for the band edges over many further k-points): 38 s on 4 vCPUs (Intel Xeon).", "Together these used 29 vCPU-minutes."]}}